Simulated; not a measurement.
{"formula": "Ti6MnFe", "space_group": "I4/mmm", "property": "orbital make-up of the electronic states", "method": {"name": "r²SCAN, with Löwdin's projections of the states", "program": "our DFT code", "known_error": "In our tests on 61 crystals, our DFT code and VASP agreed within 0.05 eV on a centre and 1 point on a share nine times in ten, but another choice of orbitals often changes a share by 10 to 60% of itself, and typically moves a centre by 0.1 eV, or by 0.3 for an early metal's d and 0.7 for a metal's p."}, "notes": ["Our DFT code projects the states on free atoms' orbitals, made orthogonal by Löwdin's method, and our own script averages over energy, so counts and shares are approximate.", "A shell's centre is the mean energy of the middle 80% of its filled states, over all its element's atoms, and its marks are the means around their 10% and 90% points. Its count includes its share of the bonds, so a formally empty shell has one too.", "Energies are from the Fermi level, and states are counted down to −12 eV, or −17 for Ti 3d. A shell may have gaps between its marks, so its centre is a mean and needn't be a level. Weight in a distant band can pull a mark far out, and the centre too.", "Densities of states are of both spins, and are converged to about 5%, except beside narrow peaks and in dips. Those at the Fermi level are averaged over about 0.1 eV, so beside a steep edge they take in its tail.", "The rest of the states lies in shells that aren't named, such as most elements' outer s, or in no orbital, as between the atoms. Most metals' empty p shells aren't projected on, so their neighbours' counts and shares take in part of that weight.", "The remaining notes are on the crystal's structure and ground state.", "r²SCAN puts the magnetic metals Cr, Fe and Co too low in energy beside many of their compounds, so one that has been made can seem unstable, most of all where that element is among its competing phases.", "r²SCAN can give a metal moments that are too large, or that the real one lacks, and can choose the wrong order."], "values": {"filled_shells": {"Ti 3d": {"electrons_per_atom": 3.0, "centre_eV": -1.47, "lower_mark_eV": -3.0, "upper_mark_eV": -0.4}, "Mn 3d": {"electrons_per_atom": 6.1, "centre_eV": -1.49, "lower_mark_eV": -2.8, "upper_mark_eV": -0.6}, "Fe 3d": {"electrons_per_atom": 7.0, "centre_eV": -1.91, "lower_mark_eV": -2.9, "upper_mark_eV": -0.9}}, "states_at_the_fermi_level_per_eV_per_atom": 0.73, "mean_states_per_eV_per_atom_in_ranges_from_the_fermi_level": {"−1.5 to 0 eV": 1.39, "−0.3 to 0 eV": 0.77, "0 to 0.3 eV": 0.91, "0 to 1.5 eV": 1.08}, "shares_at_the_fermi_level_percent": {"Ti 3d": 71, "Mn 3d": 6, "Fe 3d": 5, "the rest": 17}, "states_at_the_fermi_level_per_eV_per_atom_of_its_element": {"Ti 3d": 0.7, "Mn 3d": 0.36, "Fe 3d": 0.31}}, "structure": {"cell": {"a": 4.229, "c": 13.537}, "sites": [["Ti", "4e", 0, 0, 0.2481], ["Ti", "8g", 0, 0.5, 0.1061], ["Mn", "2a", 0, 0, 0], ["Fe", "2b", 0, 0, 0.5]], "relaxed_in": "r²SCAN", "starting_structure": "a calculated one from the Alexandria database"}, "ground_state": {"method": "r²SCAN", "program": "our DFT code", "energy_above_hull_meV_per_atom": 51, "magnetic_order": "antiferromagnetic"}, "notes_on_the_results": {"notes": ["Within 1.5 eV of the Fermi level the density of states, per eV and atom and averaged over about 0.1 eV, is highest (2.17) at the upper end of that range. Within 1.5 eV of the Fermi level it is lowest (0.63) at +0.70 eV."]}, "run_times": {"this_property": ["Our DFT code, r²SCAN single point with density of states (16 atoms, 405 k-points, 2,048-point k-mesh for the density of states, spin-polarised): 11 min on 16 vCPUs (AMD EPYC)."]}}